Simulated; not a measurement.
{"formula": "WO3", "space_group": "P-42_1m", "property": "elastic stiffness", "method": {"name": "r²SCAN, from the stresses under strains of about 1% with the atoms relaxed, at 0 K", "program": "dft", "known_error": "In our tests of r²SCAN on semiconductors and insulators without moments, the bulk modulus was typically 6% from the measured one (167 crystals), and the shear modulus 4%, mostly too high (57)."}, "notes": ["The constants are the independent ones, in Voigt's notation, with x along a and y in the plane of a and b.", "The first three moduli are a polycrystal's, as Hill's means of Reuss's and Voigt's bounds, and they give the sound speeds and the Debye temperature. The hydrostatic bulk modulus is a single crystal's, in the limit of zero pressure. The minimum conductivity is Cahill's estimate of what vibrations alone would carry in the same solid fully disordered, at high temperature, and isn't the crystal's.", "An elastically stable crystal can still have unstable vibrations.", "The values leave out spin–orbit coupling.", "The remaining notes are on the crystal's structure and ground state.", "A crystal with this formula and space group has been made, but this one began from another, predicted structure, and needn't have the same arrangement of atoms.", "The gap in r²SCAN is typically 20 to 30% too narrow, by our tests.", "With spin–orbit coupling a gap in r²SCAN is usually too narrow, so it needn't be nearer the real one than the gap without."], "caution": "The crystal's structure or ground state is in some doubt; see the notes after the results.", "structure": {"cell": {"a": 12.007, "c": 3.97}, "sites": [["W", "2c", 0, 0.5, 0.0831], ["W", "8f", 0.0767, 0.207, 0.9293], ["O", "2c", 0, 0.5, 0.5208], ["O", "4e", 0.2879, 0.7879, 0.0163], ["O", "8f", 0.0031, 0.3446, 0.0073], ["O", "8f", 0.0689, 0.8579, 0.9958], ["O", "8f", 0.0761, 0.2069, 0.491]], "relaxed_in": "r²SCAN", "starting_structure": "a calculated one from the Alexandria database"}, "values": {"bulk_modulus_GPa": 138, "shear_modulus_GPa": 72.5, "young_modulus_GPa": 185, "poisson_ratio": 0.28, "elastically_stable": true, "elastic_constants_GPa": {"C11": 272, "C12": 139, "C13": 79.5, "C33": 167, "C44": 54.6, "C66": 142}, "density_g_per_cm3": 6.73, "hydrostatic_bulk_modulus_GPa": 131, "bulk_modulus_bounds_GPa": [131, 145], "shear_modulus_bounds_GPa": [67.3, 77.7], "universal_anisotropy_index": 0.89, "bulk_over_shear_modulus": 1.91, "young_moduli_along_x_y_z_GPa": [191, 191, 136], "linear_compressibilities_along_x_y_z_per_TPa": [1.56, 1.56, 4.51], "longitudinal_sound_speed_km_per_s": 5.91, "transverse_sound_speed_km_per_s": 3.28, "mean_sound_speed_km_per_s": 3.66, "debye_temperature_K": 448, "minimum_lattice_thermal_conductivity_W_per_m_K": 1.2}, "measured": ["Measured on WO3 (phase not stated): Debye temperature 380 K (1 to 55 K, calorimetric, heat capacity).", "Measured on WO3 (P21/c): bulk modulus 27 GPa.", "Measured on WO3 (P21/c): density 7.16 g/cm³ (crystalline, approximate).", "Measured on WO3 (P21/c): density 7.16 g/cm³."], "ground_state": {"method": "r²SCAN", "program": "dft", "energy_above_hull_meV_per_atom": 10, "magnetic_order": "none"}, "notes_on_the_results": {"notes": ["The remaining notes are on the crystal's structure and ground state.", "The crystal lies 10 meV per atom above another structure of this formula, a measured one (COD 2106293) in space group P-1.", "The ground state's band edges weren't searched for again with spin–orbit coupling, so its gap with that may be too wide."]}, "run_times": {"this_property": ["r²SCAN relaxation in a fixed cell for the elastic constants, 5 runs (40 atoms, 32 k-points): from 17 s (2 steps) to 81 s (10 steps) on 16 vCPUs (AMD EPYC), summing to 4.5 min."]}}